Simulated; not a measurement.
{"formula": "CuSCN", "space_group": "P6_3mc", "property": "point defect", "of": {"defect": "Cu vacancy"}, "method": {"name": "r²SCAN supercell at one k-point, searched from several starting structures in PBEsol, corrected for its size, and set against HSE06's band edges", "program": "VASP 6.6.1, with our DFT code for the band edges and the permittivity, and pydefect 0.10.1 for the correction", "known_error": "This sort of defect wasn't checked systematically, but donors' levels deeper than 0.1 eV were 0.4 eV from measured ones on average, and anion vacancies' 0.6 eV; formation energies were 0.5 eV off for Schottky and Frenkel pairs, nearly all in halides, and a like calculation of neutral oxygen vacancies was 0.8 eV off."}, "notes": ["Charges from +1 to −1 were calculated, in a supercell of 56 atoms whose images lie 10.0 Å apart. There, at one mean-value k-point, away from Γ, VASP relaxed four defect structures with PBEsol, and then, with r²SCAN, the best at each charge that the defect held. A relaxation stops, often at its first step in the second functional, once it is predicted to gain under 4 meV more in the first or 8 meV in the second, and that gain is counted. One that runs out of steps may have up to 50 meV left. The size correction (after Kumagai and Oba) uses a static permittivity of 4.8 to 6.4 by axis.", "The remaining notes are on the crystal's structure and ground state.", "r²SCAN puts Cu's and Ag's filled d levels too high, so such a compound's gap is typically 0.6 to 1.1 eV too narrow, and can close."], "caution": "Some of these results are doubtful; see the notes after them.", "values": {"host_band_gap_eV": 3.2, "stable_charges": [0, -1], "further_charges_may_be_stable": true, "transition_levels": [{"charges": "0/-1", "above_valence_band_eV": null, "below_conduction_band_eV": null}], "formation_energy_with_fermi_level_at_valence_band_top_eV": {"0": null, "-1": 0.8}, "formation_energy_with_fermi_level_in_mid_gap_eV": -0.8, "growth_for_these_energies": {"chemical_potentials_from_elements_at_0_K_eV": {"Cu": -0.58}, "in_equilibrium_with": ["the phases into which the crystal would decompose, in its place", "elemental S", "solid CuS from our own calculations"]}, "opposite_growth": {"chemical_potentials_from_elements_at_0_K_eV": {"Cu": -0.17}, "in_equilibrium_with": ["the phases into which the crystal would decompose, in its place", "solid CuS from our own calculations", "solid Cu₃S₂ (structure by analogy)"], "adds_to_formation_energy_eV": 0.42}}, "structure": {"cell": {"a": 3.789, "c": 10.915}, "sites": [["Cu", "2b", "1/3", "2/3", 0], ["C", "2b", "1/3", "2/3", 0.2793], ["N", "2b", "1/3", "2/3", 0.1726], ["S", "2b", "1/3", "2/3", 0.4315]], "relaxed_in": "r²SCAN", "starting_structure": "a calculated one from the Materials Project"}, "ground_state": {"method": "r²SCAN", "program": "our DFT code", "energy_above_hull_meV_per_atom": 286, "magnetic_order": "none"}, "notes_on_the_results": {"notes": ["Aligned by the mean electrostatic potential, HSE06's valence-band top lies 0.64 eV below r²SCAN's, and its conduction-band bottom 0.36 eV above r²SCAN's, whose gap is 2.20 eV with the supercell's settings. Unless it is said below, a deep level stays put while those edges move, so its depth changes by that edge's shift.", "The level (0/−1) isn't settled: at a charge of 0, no state was found that holds its hole, but with a calculated band mass of 1 free-electron masses that would be bound too tightly for a hydrogen-like model. It isn't known whether the defect can turn positive.", "At a charge of −1, its nearest N (at first 1.88 Å away) moves about 0.05 Å outwards.", "By these energies the crystal can't form from N₂ at 1000 K and 1 bar (−1.03 eV for N), so, of the growths that its competing phases allow, the one that needs the least of that gas is taken, whether or not it is the best. These energies put the crystal 282 meV per atom above its competing phases of other formulas, so it is taken as level with them, which narrows the chemical potentials' range or fixes them.", "These further numbers aren't settled. With a calculated band mass of 1 free-electron masses, a hydrogen-like model would bind the hole at a charge of 0 by roughly 0.51 eV, though it doesn't hold for so tight an orbit.", "These numbers aren't settled, and are only for information. With the Fermi level at the valence-band top, the formation energy came out at 0.55 eV or less at a charge of 0. A bound isn't a run's energy, but that of the next charge with a weakly bound carrier added.", "With the Fermi level less than 2.40 eV below the conduction-band bottom its energy is below zero, so it would form until it had pushed the Fermi level back. No growth is in equilibrium with so unstable a crystal. Its own atoms' chemical potentials are on average 0.28 eV higher than those that are used, and one element's may be many times that, which would shift the formation energies, but not the levels.", "HSE06 often makes so wide a gap too narrow, by a few tenths of an eV or, in the widest, by over 2 eV, so levels may lie further from one edge or both than is given, and one just inside the true gap may be missed. The edges' error also passes into the formation energies of charged states, and of those with a shallow or localised carrier."]}, "run_times": {"this_property": ["Our DFT code, r²SCAN single point (8 atoms, 108 k-points): 6 s on 4 vCPUs (Intel Xeon 6975P-C).", "Our DFT code, HSE06 single point with band energies (8 atoms, 108 k-points, bands at 2 k-points): 28 s on 16 vCPUs (AMD EPYC).", "Our DFT code, r²SCAN single point with band energies (8 atoms, 192 k-points, bands at 4 k-points): 6 s on 4 vCPUs (Intel Xeon 6975P-C).", "Our DFT code, r²SCAN DFPT Γ-point phonons, permittivity and Born charges with their ground state (8 atoms, 147 k-points, further k-points of its own for the field's response): 1.9 min on 4 vCPUs (Intel Xeon Platinum 8259CL).", "pydefect, finite-size charge corrections, 3 runs: 2 s each on 4 vCPUs, summing to 6 s.", "Its runs, timed or not, include those on the perfect crystal, and any on an element, but not those behind its hull of competing phases."]}}